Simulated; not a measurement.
{"formula": "Zr5Nb2", "space_group": "I4/mmm", "property": "relaxed structure and formation energy", "method": {"name": "r²SCAN", "program": "dft", "known_error": "On alloys and other crystals with few anions or none in our tests, it missed measured formation enthalpies by 0.05 eV per atom and volumes by 1.5% on average. Its competing phases and elements may have used any of our builds. Put on one zero, their energies agreed within 0.13 meV per atom in nine of ten, but about one magnetic run in fifty ended in another state."}, "notes": ["A learned potential took the relaxation's first steps, and DFT finished it. No distortion of lower symmetry was looked for, except any that an order of spins or orbitals brings, so the crystal may be unstable against one.", "The hull is built from a list of measured and predicted phases of these elements, in the same method. Most of those were relaxed by a learned potential and then loosely by DFT, which in a few left the potential's cell as it was.", "In our tests the cohesive energies of 22 transition metals missed by 0.4 eV per atom on average, and a compound carries its elements' errors in proportion.", "The states at the Fermi level are averaged over about 0.1 eV.", "A label such as Zr1 counts that element's sites, in the structure's order.", "The formation energy is relative to ω-Zr (lower in r²SCAN than its usual form) and bcc Nb.", "Our list of phases has no other structure of this formula, so none was compared."], "values": {"formation_energy_eV_per_atom": 0.069, "energy_above_hull_meV_per_atom": 69, "cohesive_energy_eV_per_atom": 5.83, "band_gap_eV": 0.0, "states_at_fermi_level_per_eV_per_atom": 1.44, "unenhanced_sommerfeld_coefficient_mJ_per_K2_per_mol_of_atoms": 3.4, "density_g_per_cm3": 6.99, "volume_Å3_per_atom": 21.78, "magnetic_order": "none", "dimensions_of_bonding": 3, "is_polar": false, "nearest_neighbours_Å": {"Nb–Nb": 2.78, "Zr–Nb": 3.0, "Zr–Zr": 3.18}, "neighbours": {"Zr1": "12 Zr (8 at 3.18 and 4 at 3.33 Å) [cuboctahedron]", "Zr2": "5 Nb (4 at 3.00 and 1 at 3.32 Å) and 8 Zr (4 at 3.19 and 4 at 3.33 Å)", "Zr3": "12 Zr (4 at 3.18, 4 at 3.19 and 4 at 3.33 Å) [cuboctahedron]", "Nb": "8 Nb (4 at 2.78 and 4 at 3.33 Å) and 5 Zr (4 at 3.00 and 1 at 3.32 Å)"}, "lowest_mixture_of_other_formulas": [{"formula": "Zr", "share_of_atoms": 0.714}, {"formula": "Nb", "share_of_atoms": 0.286}], "energy_above_that_mixture_meV_per_atom": 69}, "structure": {"cell": {"a": 3.332, "c": 27.463}, "sites": [["Zr", "2a", 0, 0, 0], ["Zr", "4e", 0, 0, 0.1557], ["Zr", "4e", 0, 0, 0.4223], ["Nb", "4e", 0, 0, 0.2767]], "relaxed_in": "r²SCAN", "before_relaxation": {"source": "a calculated one from the Alexandria database", "space_group": "I4/mmm", "cell": {"a": 3.338, "c": 27.341}, "sites": [["Zr", "2a", 0, 0, 0], ["Zr", "4e", 0, 0, 0.1549], ["Zr", "4e", 0, 0, 0.4228], ["Nb", "4e", 0, 0, 0.2772]]}}, "notes_on_the_results": {"notes": ["The relaxed crystal is itself among the listed phases, one from Alexandria.", "No lower state came from starting with parallel or opposed spins."]}, "run_times": {"relaxation_and_ground_state": ["The learned potential PET-MAD, first guess at the structure, which DFT may not use (7 atoms): 13 s on 4 vCPUs (Intel Xeon).", "r²SCAN single point, 17 runs (7 atoms): from 6 s (256 k-points, light settings) to 32 s (256 k-points, spin-polarised, light settings) on 4 vCPUs, summing to 4.4 min.", "r²SCAN single point, 2 runs (spin-polarised, light settings): 8 s (7 atoms, 256 k-points) and 11 s (14 atoms, 128 k-points) on 16 vCPUs (AMD EPYC).", "r²SCAN single point (14 atoms, 128 k-points, spin-polarised, light settings): 3 s on one H100 GPU.", "r²SCAN relaxation (7 atoms, 256 k-points, 5 steps): 14 s on 4 vCPUs (Intel Xeon 6975P-C).", "r²SCAN single point with band energies (7 atoms, 288 k-points, bands at 151 k-points): 11 s on 4 vCPUs (Intel Xeon 6975P-C).", "Together these used 25 vCPU-minutes and 3 s of an H100."]}}